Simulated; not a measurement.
{"material": "amorphous Ge₄₀In₁₇Te₄₃", "family": "infrared chalcogenide glasses", "design": {"base": "Te", "second": "Ge", "second_percent": 40, "third": "In", "third_percent": 17, "fourth": null, "fourth_percent": 0}, "nominal_atomic_percent": {"Ge": 40.0, "In": 17.0, "Te": 43.0}, "method": "One cell of this glass, which learned potentials quenched from the melt and DFT then relaxed. One cell's values scatter about the glass's. The melts were cooled under a load, which was chosen to bring six trial glasses near their measured densities. So fast a quench leaves more disorder than a real glass has, and the composition may really crystallise or unmix. VASP then calculated the cells in r²SCAN+rVV10 at one k-point, without spin. A cell counts as relaxed if no force is over 0.15 eV/Å. A learned potential proposes how the ions follow a strain or a field, and directions in which it slides are pinned. That can leave one cell's modulus a fifth too high. The moduli are Voigt's averages, an upper bound. Neighbours are counted within 0.4 Å of the sum of their covalent radii but not across four-membered rings, and their means are over the atoms. The mean bond length averages each kind of bond's median. The formation energy is from the elements' crystals and molecules, whose runs had their own cutoff and k-meshes, with no correction. The electrons' responses are plain r²SCAN's. The spectrum is of independent electrons on a finer mesh, with the empty bands raised by HSE06's shift. Tauc's line is fitted where α is 100,000 to 400,000 per cm. The index is at 1550 nm, from that spectrum alone. The index leaves out the defects' absorption, below the Tauc gap or under 0.25 eV in r²SCAN. A nearly gapless cell's index can be a fifth from the others'.", "check_against_measurements": {"summary": "Against measurements on chalcogenide films and glasses, this method's mean error, and its root-mean-square error in a change, were: density 3% low and 4% (32 cases, and 1 with no value); Young's modulus 14% low and 20% (32 cases); index 7% high and 11% (18 cases); dielectric constant κ 4% high and 24% (8 cases, and 2 with no value); Tauc gap 22% low and 29% (27 cases). Over amorphous materials of all sorts, they were 1% high and 2% for 50 bond lengths, and 1% high and 13% for 53 coordination numbers. Between like materials the Tauc gap did no better than predicting no change. There were too few cases to judge dielectric constant κ. No formation energy or thermal conductivity was compared.", "properties": {"density": {"bar": "met", "least_change_taken_as_resolved": "10%"}, "Young's modulus": {"bar": "missed, with an error in a change of 20%, against a bar of 13% and 44% for predicting no change", "least_change_taken_as_resolved": "22%"}, "refractive index": {"bar": "missed, with an error in a change of 11%, against a bar of 3.5% and 22% for predicting no change", "least_change_taken_as_resolved": "13%"}, "mean bond length": {"bar": "missed, with an error in a change of 2.7% among films, against a bar of 2% and 22% for predicting no change", "least_change_taken_as_resolved": "4%"}, "mean coordination number": {"bar": "missed, with an error in a change of 13% (15% among films), against a bar of 10% and 69% for predicting no change", "least_change_taken_as_resolved": "17%"}}, "failed": {"Tauc gap, between like materials": "an error in a change of 29%, against a bar of 9% and 24% for predicting no change"}}, "atoms_in_the_cell": {"Ge": 41, "In": 18, "Te": 44}, "density_g_per_cm3": 5.809, "youngs_modulus_gpa": 39.671, "mean_coordination": 3.476, "mean_bond_length_angstrom": 2.751, "formation_energy_ev_per_atom": -0.048, "bulk_modulus_gpa": 31.929, "shear_modulus_gpa": 15.341, "failures": [], "structure_from_the_learned_potential": {"cubic_cell_side_angstrom": 14.529, "positions_angstrom": {"Ge": [[6.018, 1.522, 10.612], [11.524, 10.227, 10.055], [1.665, 5.573, 2.631], [6.272, 5.137, 1.469], [4.531, 5.204, 8.453], [0.817, 3.419, 1.547], [0.446, 12.295, 2.099], [4.707, 9.604, 9.858], [5.139, 2.263, 6.302], [11.006, 12.337, 14.061], [5.319, 14.506, 5.11], [10.608, 7.883, 3.883], [3.468, 5.954, 4.337], [6.928, 8.002, 4.272], [1.246, 4.322, 7.03], [2.012, 0.451, 4.683], [5.038, 9.491, 5.237], [10.498, 12.51, 9.617], [8.021, 3.434, 1.659], [0.294, 11.943, 12.698], [8.287, 2.168, 3.785], [8.163, 1.824, 14.318], [2.954, 6.229, 6.82], [5.872, 5.769, 3.814], [8.702, 8.951, 2.692], [7.609, 6.6, 14.488], [3.628, 10.92, 13.581], [4.205, 14.102, 10.518], [4.217, 8.463, 7.423], [8.945, 7.406, 5.653], [5.277, 7.744, 11.541], [8.926, 8.673, 0.224], [4.725, 2.723, 8.711], [12.355, 9.587, 4.453], [9.334, 9.309, 7.19], [6.848, 3.831, 5.093], [11.651, 6.01, 12.14], [8.688, 4.992, 6.32], [11.132, 7.941, 13.7], [13.104, 8.468, 9.021], [11.752, 5.757, 2.965]], "In": [[10.343, 6.048, 9.809], [7.748, 13.609, 5.739], [4.225, 12.018, 4.556], [12.521, 3.851, 13.553], [7.472, 12.507, 0.864], [0.428, 9.004, 4.884], [1.403, 11.389, 9.062], [0.144, 1.119, 11.937], [12.311, 0.033, 2.937], [0.482, 7.736, 13.468], [2.655, 6.559, 0.242], [10.686, 0.196, 8.14], [5.127, 3.822, 12.001], [0.707, 0.457, 8.191], [13.075, 3.762, 6.682], [7.884, 12.312, 9.364], [4.084, 0.042, 0.915], [11.536, 1.693, 11.951]], "Te": [[3.041, 8.537, 3.574], [8.639, 4.131, 8.761], [8.81, 2.874, 12.038], [14.035, 0.925, 5.656], [7.214, 10.911, 6.955], [1.263, 10.33, 0.302], [7.298, 6.005, 11.922], [9.675, 0.015, 1.015], [12.352, 2.227, 9.126], [1.5, 0.816, 1.975], [9.797, 5.159, 0.762], [9.24, 8.816, 9.842], [0.933, 3.806, 13.454], [14.279, 6.023, 4.41], [5.691, 11.954, 11.108], [7.752, 0.514, 8.444], [4.816, 8.401, 14.125], [13.942, 6.719, 11.015], [0.893, 8.887, 7.768], [10.443, 14.254, 5.418], [6.382, 6.997, 8.077], [12.284, 10.103, 12.595], [8.748, 11.494, 3.192], [13.419, 13.726, 14.209], [10.085, 13.731, 11.906], [5.673, 1.377, 2.923], [8.102, 10.648, 13.327], [12.968, 7.569, 0.983], [1.364, 11.941, 4.767], [4.206, 4.1, 0.306], [11.536, 10.683, 6.727], [13.877, 13.101, 9.813], [12.017, 6.586, 7.508], [6.245, 0.16, 13.571], [2.832, 3.088, 5.194], [4.67, 11.899, 1.658], [2.362, 9.796, 11.197], [2.032, 2.82, 9.245], [12.437, 11.404, 2.528], [3.387, 5.969, 10.794], [2.525, 13.828, 12.688], [12.736, 3.08, 1.8], [10.679, 3.85, 4.941], [3.227, 13.322, 8.07]]}}, "structure_relaxed_by_dft": {"cubic_cell_side_angstrom": 14.497, "positions_angstrom": {"Ge": [[6.022, 1.627, 10.626], [11.66, 10.106, 9.93], [1.657, 5.583, 2.506], [6.193, 5.097, 1.469], [4.505, 5.247, 8.44], [0.796, 3.376, 1.495], [0.266, 12.352, 2.312], [4.607, 9.547, 9.892], [5.045, 2.364, 6.3], [11.1, 12.416, 14.079], [5.184, 0.076, 5.043], [10.545, 7.78, 3.893], [3.37, 5.977, 4.3], [6.896, 7.992, 4.168], [1.145, 4.432, 7.195], [2.117, 0.521, 4.649], [5.068, 9.483, 5.16], [10.607, 12.445, 9.593], [7.916, 3.35, 1.716], [0.391, 11.918, 12.81], [8.17, 2.147, 3.883], [8.21, 1.802, 14.31], [2.928, 6.329, 6.83], [5.769, 5.776, 3.789], [8.709, 8.93, 2.674], [7.576, 6.552, 14.496], [3.705, 10.87, 13.73], [4.214, 14.074, 10.474], [4.284, 8.502, 7.374], [8.854, 7.437, 5.649], [5.228, 7.775, 11.702], [8.927, 8.604, 0.223], [4.712, 2.764, 8.744], [12.313, 9.432, 4.489], [9.284, 9.364, 7.163], [6.756, 3.877, 5.101], [11.531, 5.878, 12.078], [8.595, 5.036, 6.31], [11.156, 7.817, 13.699], [13.219, 8.13, 9.111], [11.686, 5.658, 2.988]], "In": [[10.388, 6.056, 9.657], [7.821, 13.957, 5.539], [4.133, 11.995, 4.595], [12.394, 3.804, 13.676], [7.537, 12.45, 0.862], [0.457, 8.913, 4.863], [1.346, 11.319, 9.006], [0.138, 1.136, 11.831], [12.537, 14.392, 2.798], [0.328, 8.077, 13.191], [2.369, 6.501, 14.43], [10.679, 0.197, 8.067], [5.086, 3.907, 11.984], [0.584, 0.544, 8.179], [12.993, 3.635, 6.495], [7.923, 12.295, 9.252], [4.176, 0.211, 0.758], [11.535, 1.686, 11.957]], "Te": [[3.01, 8.539, 3.453], [8.653, 4.111, 8.733], [8.824, 2.918, 12.059], [14.024, 0.815, 5.505], [7.247, 11.043, 6.787], [1.336, 10.451, 0.506], [7.273, 6.022, 11.93], [9.774, 0.062, 1.082], [12.308, 2.267, 9.117], [1.584, 0.847, 1.898], [9.722, 5.11, 0.88], [9.255, 8.809, 9.797], [0.854, 3.759, 13.353], [14.271, 5.935, 4.328], [5.689, 11.889, 11.007], [7.799, 0.564, 8.346], [4.752, 8.307, 14.325], [13.964, 6.303, 11.003], [0.955, 8.761, 7.772], [10.654, 14.074, 5.334], [6.417, 7.004, 8.104], [12.344, 9.999, 12.637], [8.723, 11.452, 3.2], [13.468, 13.828, 14.149], [10.082, 13.679, 11.856], [5.403, 1.645, 2.923], [8.207, 10.614, 13.291], [13.04, 7.262, 0.919], [1.227, 11.873, 4.901], [4.131, 4.099, 0.257], [11.589, 10.609, 6.807], [13.823, 13.05, 9.818], [12.076, 6.509, 7.36], [6.434, 0.057, 13.477], [2.703, 3.157, 5.315], [4.698, 12.075, 1.714], [2.251, 9.814, 11.27], [2.011, 2.83, 9.347], [12.371, 11.076, 2.416], [3.307, 6.027, 10.811], [2.511, 13.85, 12.636], [12.745, 2.938, 1.937], [10.457, 3.75, 4.849], [3.163, 13.309, 8.061]]}}, "run_times": ["melt and quench on a learned NEP in LAMMPS, and an anneal on PET-MAD-S 1.6, 6 runs (97 to 103 atoms): 791 to 847 s each on 4 vCPUs (Intel Xeon).", "r²SCAN+rVV10 relaxation in VASP, 6 runs (97 to 103 atoms): 643 to 920 s each on 16 vCPUs (AMD EPYC, Intel Xeon).", "r²SCAN response to a field in VASP, 2 runs (97 atoms): 2,848 to 3,528 s each on 16 vCPUs (AMD EPYC).", "r²SCAN+rVV10 force constants in VASP, with no result: 254 s on 16 vCPUs (AMD EPYC).", "r²SCAN+rVV10 elastic constants in VASP, 6 runs (97 to 103 atoms): 696 to 1,638 s each on 16 vCPUs (AMD EPYC, Intel Xeon).", "HSE06 levels in VASP, 4 runs (97 to 103 atoms): 185 to 247 s each on 16 vCPUs (AMD EPYC, Intel Xeon).", "r²SCAN optical spectrum in VASP, 4 runs (97 to 103 atoms): 308 to 980 s each on 16 vCPUs (AMD EPYC, Intel Xeon).", "r²SCAN response to a field in VASP, with no result, 2 runs: 65 to 97 s each on 16 vCPUs (AMD EPYC).", "r²SCAN+rVV10 force constants in VASP (97 atoms): 777 s on 16 vCPUs (AMD EPYC)."]}